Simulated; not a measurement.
{"formula": "Sr5Pd2", "space_group": "C2/c", "property": "electric field gradients and quadrupole couplings", "method": {"name": "r²SCAN", "program": "our DFT code", "known_error": "In our tests on 74 crystals, 83 quadrupole couplings of various elements lay typically 10% from the measured ones, and within 25% four times in five, though small ones can be far off."}, "notes": ["The gradients are for atoms at rest. Vzz is the tensor's principal value of largest size. A coupling is the size of eQVzz/h, for the isotope's tabulated quadrupole moment Q (Stone, IAEA, INDC(NDS)-0833, 2021). A site's number counts its element's sites in the structure's order.", "The gradient at Pd is what is left of large parts that cancel. In our repeats of gradients over 0.3 × 10²¹ V/m² that passed our other checks, our DFT code's and VASP's sizes differed by over a quarter at 3 of 36 sites of Pd and 12 of 55 of Pt."], "caution": "Some of these results are doubtful; see the notes after them.", "structure": {"cell": {"a": 17.869, "b": 7.211, "c": 8.112, "beta": 96.81}, "sites": [["Sr", "4e", 0, 0.0675, 0.25], ["Sr", "8f", 0.0926, 0.4045, 0.913], ["Sr", "8f", 0.2134, 0.0768, 0.3215], ["Pd", "8f", 0.1118, 0.21, 0.5835]], "relaxed_in": "r²SCAN", "starting_structure": "a calculated one from the Open Quantum Materials Database"}, "values": {"sites": {"Sr1": {"Vzz_1e21_V_per_m2": -3.04, "asymmetry": 0.3, "isotope": "87Sr", "quadrupole_coupling_size_MHz": 22.4, "highest_NQR_line_MHz": 3.71}, "Sr2": {"Vzz_1e21_V_per_m2": -4.94, "asymmetry": 0.33, "isotope": "87Sr", "quadrupole_coupling_size_MHz": 36.4, "highest_NQR_line_MHz": 6.02}, "Sr3": {"Vzz_1e21_V_per_m2": 3.47, "asymmetry": 0.59, "isotope": "87Sr", "quadrupole_coupling_size_MHz": 25.6, "highest_NQR_line_MHz": 4.15}, "Pd": {"Vzz_1e21_V_per_m2": 3.88, "asymmetry": 0.99, "isotope": "105Pd", "quadrupole_coupling_size_MHz": 62.0, "highest_NQR_line_MHz": 16.4}}}, "ground_state": {"method": "r²SCAN", "program": "our DFT code", "energy_above_hull_meV_per_atom": 2, "magnetic_order": "none"}, "notes_on_the_results": {"notes": ["By Löwdin's projections, Pd's d orbitals hold 9.47 electrons, and dxy + dx²−y² − (dxz + dyz)/2 − dz² is +0.01, with z along the axis of Vzz. These counts move charge from anions to cations, so they compare only between sites with like neighbours, and to about 0.03 electron. A positive imbalance makes Vzz more positive, but uneven p orbitals, which aren't counted, often outweigh it.", "At Sr1, Sr2 and Sr3, a coarser mesh of k-points may change the gradient by up to a quarter, or by 0.04 × 10²¹ V/m² where it is small.", "Where the asymmetry is near 1, Vzz's sign and axis say little."]}, "run_times": {"this_property": ["Our DFT code, r²SCAN single point with electric field gradients, 2 runs (14 atoms): 16 s (192 k-points) and 31 s (384 k-points) on 16 vCPUs (AMD EPYC).", "Our DFT code, r²SCAN single point (14 atoms, 192 k-points): 15 s on 16 vCPUs (AMD EPYC).", "Together these used 17 vCPU-minutes."]}}